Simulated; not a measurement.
{"formula": "ScMg4", "space_group": "I4/m", "property": "plasma frequency and Fermi velocity", "method": {"name": "r²SCAN", "program": "The DFT code and BoltzTraP2 26.3.1", "known_error": "In our tests on 28 metals, its plasma frequencies missed the measured ones by 13% in the median and were mostly too high, most of all in the magnets Fe and FeSn, at 1.7 and 2.6 times the measured."}, "notes": ["BoltzTraP2 interpolated the bands from 708 irreducible k-points. The sums over the Fermi surface are at 300 K, without spin–orbit coupling. The plasma frequency is Drude's, unscreened. All electrons are taken to have one mean free path λ, which isn't calculated. Correlations that make electrons heavier are left out.", "These are the figures of the magnetic order that is given, and can change much with that order."], "caution": "The crystal's structure or ground state is in some doubt; see the notes after the results.", "structure": {"cell": {"a": 6.951, "c": 4.761}, "sites": [["Sc", "2a", 0, 0, 0], ["Mg", "8h", 0.2011, 0.4125, 0]], "relaxed_in": "r²SCAN", "starting_structure": "a calculated one from the Alexandria database"}, "values": {"plasma_frequency_eV": 4.58, "rms_fermi_velocity_1e5_m_per_s": 5.42, "resistivity_times_mean_free_path_1e-16_ohm_m2": 13.7, "lowest_plasma_frequency_eV": 4.54, "highest_plasma_frequency_eV": 4.65, "resistivity_times_mean_free_path_along_best_axis_1e-16_ohm_m2": 13.7, "resistivity_times_mean_free_path_along_worst_axis_1e-16_ohm_m2": 13.7, "spin_polarisation_of_current_percent": -6}, "ground_state": {"method": "r²SCAN", "program": "dft", "energy_above_hull_meV_per_atom": 58, "magnetic_order": "ferromagnetic", "kind_of_order_is_decided_in_this_method": false}, "notes_on_the_results": {"notes": ["The plasma frequency is 4.54 eV in the ab plane and 4.65 along c, with a root mean square of 4.58.", "The mean plasma frequency is 3.14 eV for the majority spin and 3.34 eV for the minority spin, which add in squares. In these sums the two spins have 0.33 and 0.30 states per eV and atom, with root-mean-square velocities of 5.14 and 5.70 × 10⁵ m/s. With one relaxation time, the current's spin polarisation is 6%, in favour of the minority spin.", "The remaining notes are on the crystal's structure and ground state.", "Another structure of this formula, one from Alexandria in space group I4/mmm, lies 52 meV per atom below the crystal.", "The magnetic order is undecided, since the lowest states are too close to rank with confidence. DFT often gives a metal weak moments that the real one lacks, so this one's may not be real."]}, "run_times": {"this_property": ["r²SCAN single point with band energies, 5 runs (5 atoms, 768 k-points, spin-polarised): from 5 s (bands at 94 k-points) to 13 s (bands at 320 k-points) on 16 vCPUs, summing to 41 s.", "BoltzTraP2, band interpolation and Boltzmann transport, 3 runs (5 atoms, 10 bands): from 8 s (94 irreducible k-points) to 10 s (708 irreducible k-points) on 4 vCPUs (AMD EPYC), summing to 27 s.", "Together these used 13 vCPU-minutes."]}}